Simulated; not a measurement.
{"formula": "CdRhF6", "space_group": "R-3", "property": "infrared spectrum", "method": {"name": "r²SCAN, from the harmonic vibrations at Γ and the Born charges, with those charges from Berry phases, and with the electronic permittivity in HSE06", "program": "dft", "known_error": "In our tests of r²SCAN on 200 measured infrared and Raman lines of 41 crystals, half of the frequencies were within 1.6% and nine in ten within 7%, soft ones worst, but no intensity was compared with a measurement; none of those tests was on a magnet."}, "notes": ["In our tests HSE06's electronic permittivity was 5% below the measured one in MnO, and 7 to 25% below PBEsol+U's in four oxides.", "By symmetry, the optical modes are 3Ag + 3Eg, seen in Raman spectra alone; and 4Au + 4Eu, seen in infrared spectra alone.", "Only a few kinds of bond are examined in naming a mode's motion, so it may also stretch others.", "The lines are at their harmonic, transverse frequencies. Stability away from Γ wasn't calculated. Intensities are areas, averaged over directions and for a mole of the formula as it's written. A relative one has the largest as 100, and is null where symmetry forbids the line. Brackets give the direction of the field that is absorbed. Only the main shares of the kinetic energy are given.", "The remaining notes are on the crystal's structure and ground state.", "r²SCAN can choose the wrong magnetic order, or give one to a crystal that really has none."], "caution": "The crystal's structure or ground state is in some doubt; see the notes after the results.", "structure": {"cell": {"a": 5.123, "c": 14.452}, "sites": [["Cd", "3a", 0, 0, 0], ["Rh", "3b", 0, 0, 0.5], ["F", "18f", 0.0091, 0.3073, 0.4222]], "relaxed_in": "r²SCAN", "starting_structure": "a calculated one from the Materials Project"}, "values": {"infrared_active_lines": 8, "strongest_line_cm-1": 563, "its_intensity_km_per_mol": 1164, "total_intensity_km_per_mol": 2183, "highest_polar_longitudinal_frequency_cm-1": 663, "lines": [{"frequency_cm-1": 118, "symmetry": "Eg", "relative_intensity": null, "raman_active": true, "kinetic_energy": "F 100%", "motion": "turns RhF₆ groups"}, {"frequency_cm-1": 131, "symmetry": "Eu (⊥ c)", "relative_intensity": 11, "raman_active": false, "kinetic_energy": "Cd 48%, F 42%"}, {"frequency_cm-1": 138, "symmetry": "Au (∥ c)", "relative_intensity": 8, "raman_active": false, "kinetic_energy": "Cd 55%, F 37%"}, {"frequency_cm-1": 199, "symmetry": "Eu (⊥ c)", "relative_intensity": 0, "raman_active": false, "kinetic_energy": "F 73%", "motion": "bends RhF₆ groups"}, {"frequency_cm-1": 200, "symmetry": "Ag", "relative_intensity": null, "raman_active": true, "kinetic_energy": "F 100%", "motion": "turns RhF₆ groups"}, {"frequency_cm-1": 247, "symmetry": "Eg", "relative_intensity": null, "raman_active": true, "kinetic_energy": "F 100%", "motion": "bends RhF₆ groups"}, {"frequency_cm-1": 248, "symmetry": "Ag", "relative_intensity": null, "raman_active": true, "kinetic_energy": "F 100%", "motion": "bends RhF₆ groups"}, {"frequency_cm-1": 256, "symmetry": "Au (∥ c)", "relative_intensity": 1, "raman_active": false, "kinetic_energy": "F 72%, Rh 27%", "motion": "bends RhF₆ groups"}, {"frequency_cm-1": 319, "symmetry": "Au (∥ c)", "relative_intensity": 3, "raman_active": false, "kinetic_energy": "F 85%", "motion": "bends RhF₆ groups"}, {"frequency_cm-1": 340, "symmetry": "Eu (⊥ c)", "relative_intensity": 7, "raman_active": false, "kinetic_energy": "F 79%, Rh 16%", "motion": "bends RhF₆ groups"}, {"frequency_cm-1": 358, "symmetry": "Eg", "relative_intensity": null, "raman_active": true, "kinetic_energy": "F 100%", "motion": "stretches Rh–F antisymmetrically"}, {"frequency_cm-1": 563, "symmetry": "Eu (⊥ c)", "relative_intensity": 100, "raman_active": false, "kinetic_energy": "F 72%, Rh 28%", "motion": "stretches Rh–F antisymmetrically"}, {"frequency_cm-1": 570, "symmetry": "Au (∥ c)", "relative_intensity": 56, "raman_active": false, "kinetic_energy": "F 71%, Rh 29%", "motion": "stretches Rh–F antisymmetrically"}, {"frequency_cm-1": 605, "symmetry": "Ag", "relative_intensity": null, "raman_active": true, "kinetic_energy": "F 100%", "motion": "stretches Rh–F symmetrically"}]}, "ground_state": {"method": "r²SCAN", "program": "dft", "energy_above_hull_meV_per_atom": 0, "magnetic_order": "ferromagnetic", "kind_of_order_is_decided_in_this_method": false}, "notes_on_the_results": {"notes": ["The Born charges, as means over directions and each element's atoms, are 2.75 for Cd, 3.64 for Rh and −1.06 for F. A line's dipole needn't follow from the mean Born charges, since their principal values run from −2.16 to −0.49 for F.", "The remaining notes are on the crystal's structure and ground state.", "The magnetic order is undecided, since the lowest states are too close to rank with confidence.", "The gap depends on the order: in r²SCAN and on the same k-points, another state, with opposed spins and no net moment, has a gap that is 0.07 eV wider.", "Without a U, the gap in r²SCAN of a compound with moments on an open d shell can be several times too narrow.", "The ground state leaves out spin–orbit coupling, which is strong on Rh, and can change or remove the moments, and with them the order and any gap."]}, "run_times": {"this_property": ["r²SCAN finite-difference Γ-point phonons with their ground state (8 atoms, 432 k-points, spin-polarised): 2.6 min on 16 vCPUs (AMD EPYC).", "r²SCAN single point with Berry-phase polarisation, 9 runs (8 atoms, 8×8×8 k-mesh, spin-polarised): 8 to 43 s each on 16 vCPUs, summing to 3.4 min.", "HSE06 single point (8 atoms, 81 k-points, spin-polarised): 17 s on 16 vCPUs (AMD EPYC).", "HSE06 DFPT permittivity and Born charges with their ground state (8 atoms, 81 k-points, spin-polarised): 7.9 min on 16 vCPUs (AMD EPYC).", "Together these used 3.8 vCPU-hours."]}}